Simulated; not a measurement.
{"formula": "Ba6P3Cl2", "space_group": "C2/m", "property": "effective masses", "method": {"name": "r²SCAN+rVV10 without spin–orbit coupling or phonons, as the bare bands' conductivity masses, averaged over each edge's carriers at 300 K", "program": "The DFT code and BoltzTraP2 26.3.1", "known_error": "We have no test on magnets or on bands as narrow as its holes', whose masses depend strongly on the functional, and whose real carriers often hop as small polarons."}, "notes": ["A carrier's mass is the harmonic mean over directions.", "The distance to the next band is the least at one k-point, among the states within 0.1 eV of the edge.", "The moments are held in their order, which a real crystal may have lost at 300 K. Another order, even of nearly the same energy, can halve or double a heavy mass.", "Values are capped at 50 mₑ. A heavier mass is only rough, and the interpolation's noise can make it far too light.", "The remaining notes are on the crystal's structure and ground state.", "r²SCAN+rVV10 can choose the wrong magnetic order, or give one to a crystal that really has none."], "structure": {"cell": {"a": 8.066, "b": 13.969, "c": 7.911, "beta": 109.89}, "sites": [["Ba", "4i", 0.2557, 0, 0.7745], ["Ba", "8j", 0.2412, 0.1678, 0.2268], ["P", "2a", 0, 0, 0], ["P", "4g", 0, 0.3332, 0], ["Cl", "4h", 0, 0.1665, 0.5]], "relaxed_in": "r²SCAN+rVV10", "starting_structure": "a calculated one from the Alexandria database"}, "values": {"electron_mass_mₑ": 0.67, "electron_masses_by_direction_mₑ": {"at 9° from the normal to the ab plane": 0.6, "at 9° from a": 0.7, "along b": 0.71}, "electron_density_of_states_mass_mₑ": 1.5, "effective_density_of_conduction_states_at_300_K_per_cm3": 4.5e+19, "distance_to_the_next_conduction_band_of_its_spin_eV": 0.24, "hole_mass_mₑ": 4.5, "hole_masses_by_direction_mₑ": {"along a": 2.9, "along b": 3.3, "normal to the ab plane": "over 50"}, "hole_density_of_states_mass_mₑ": 8.4, "effective_density_of_valence_states_at_300_K_per_cm3": 6.1e+20, "distance_to_the_next_valence_band_of_its_spin_eV": 0.85}, "ground_state": {"method": "r²SCAN+rVV10", "program": "dft", "energy_above_hull_meV_per_atom": 16, "magnetic_order": "antiferromagnetic"}, "notes_on_the_results": {"notes": ["Holes: 2.90 mₑ along a, 3.31 along b and 82 normal to the ab plane, with a harmonic mean of 4.55. Their density-of-states mass, with all bands and valleys, is 8.41 mₑ. At the edge's own wavevector, the next band of its spin lies 0.94 eV lower. Among the states within 0.1 eV of the edge, that vertical distance falls to about 0.85 eV.", "The magnetic cell is twice as large as the crystal's primitive cell. That folds the bands, so the next band can be the same one, brought from another wavevector.", "The remaining notes are on the crystal's structure and ground state.", "Each spin is spread over several atoms or lies between them. The spin density's absolute value adds up to 0.94 μB per formula unit, and the moments within atomic spheres, without their signs, to 0.10. The state that counts as parallel spins has a net moment of 1.00 μB per formula unit.", "Another opposed order of its spins, which wasn't relaxed, may lie as low, and would have somewhat different moments and bands."]}, "run_times": {"this_property": ["r²SCAN+rVV10 single point with band energies, 2 runs (22 atoms, 48 k-points, spin-polarised): 58 s (bands at 1 k-point) and 2.0 min (bands at 22 k-points) on 4 vCPUs (Intel Xeon).", "r²SCAN+rVV10 single point with band energies, 5 runs (22 atoms, 48 k-points, spin-polarised): from 69 s (bands at 57 k-points) to 8.4 min (bands at 260 k-points) on 16 vCPUs (Intel Xeon), summing to 19 min.", "BoltzTraP2, band interpolation and Boltzmann transport (22 atoms, 10 bands, 469 irreducible k-points): 19 s on 4 vCPUs (AMD EPYC).", "Together these used 5.3 vCPU-hours."]}}